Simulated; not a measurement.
{"formula": "La2Cr2C3", "space_group": "C2/m", "property": "relaxed structure and formation energy", "method": {"name": "r²SCAN", "program": "dft", "known_error": "On magnetic metals in our tests, it missed measured formation enthalpies by 0.08 eV per atom and volumes by 2% on average. Its competing phases and elements may have used any of our builds. Put on one zero, their energies agreed within 0.13 meV per atom in nine of ten, but about one magnetic run in fifty ended in another state."}, "notes": ["A learned potential took the relaxation's first steps, and DFT finished it. No distortion of lower symmetry was looked for, except any that an order of spins or orbitals brings, so the crystal may be unstable against one.", "The hull is built from a list of measured and predicted phases of these elements, in the same method. Most of those were relaxed by a learned potential and then loosely by DFT, which in a few left the potential's cell as it was.", "In our tests the cohesive energies of 22 transition metals missed by 0.4 eV per atom on average, and a compound carries its elements' errors in proportion.", "The states at the Fermi level are averaged over about 0.1 eV.", "A label such as C1 counts that element's sites, in the structure's order.", "r²SCAN puts the magnetic metals Cr, Fe and Co too low in energy beside many of their compounds, so one that has been made can seem unstable, most of all where that element is among its competing phases. In our tests, the formation energies of CoSb, Co₂P, Zr₂Co, HfCo₂, FeGe, FeSi and Cr₃Si lay about 0.1 to 0.2 eV per atom above measured ones, but those of Pt's alloys with Cr or Fe (CrPt₃, FePt, FePt₃ and Fe₃Pt) lay about as far below.", "r²SCAN can give a metal moments that are too large, or that the real one lacks, and can choose the wrong order."], "structure": {"cell": {"a": 10.499, "b": 3.538, "c": 6.653, "beta": 122.26}, "sites": [["La", "4i", 0.4259, 0, 0.6657], ["Cr", "4i", 0.1993, 0, 0.0783], ["C", "2a", 0, 0, 0], ["C", "4i", 0.2069, 0, 0.7822]], "relaxed_in": "r²SCAN", "before_relaxation": {"source": "a calculated one from the Alexandria database", "space_group": "C2/m", "cell": {"a": 10.46, "b": 3.528, "c": 6.675, "beta": 122.15}, "sites": [["La", "4i", 0.4277, 0, 0.668], ["Cr", "4i", 0.2011, 0, 0.0802], ["C", "2a", 0, 0, 0], ["C", "4i", 0.2048, 0, 0.7832]]}}, "values": {"formation_energy_eV_per_atom": -0.192, "energy_above_hull_meV_per_atom": 42, "cohesive_energy_eV_per_atom": 5.57, "band_gap_eV": 0.0, "states_at_fermi_level_per_eV_per_atom": 0.42, "unenhanced_sommerfeld_coefficient_mJ_per_K2_per_mol_of_atoms": 0.99, "density_g_per_cm3": 6.64, "volume_Å3_per_atom": 14.93, "magnetic_order": "antiferromagnetic", "kind_of_order_is_decided_in_this_method": true, "net_moment_μB_per_formula_unit": 0.0, "dimensions_of_bonding": 3, "is_polar": false, "nearest_neighbours_Å": {"Cr–C": 1.87, "La–C": 2.61}, "neighbours": {"La": "7 C at 2.61 to 3.16 Å, 6 Cr at 3.19 to 3.35 Å and 5 La (1 at 3.31, 2 at 3.54 and 2 at 3.60 Å) [1 more C at 3.64 Å]", "Cr": "4 C (1 at 1.87, 2 at 2.00 and 1 at 2.01 Å), 2 Cr at 2.56 Å and 6 La at 3.19 to 3.35 Å [CrC₄ tetrahedron, angles 101 to 125°]", "C1": "2 Cr at 1.87 Å (180° apart) and 4 La at 2.61 Å", "C2": "3 Cr (2 at 2.00 and 1 at 2.01 Å) and 5 La (1 at 2.79, 2 at 3.09 and 2 at 3.16 Å)"}, "lowest_mixture_of_other_formulas": [{"formula": "La12Cr5C15", "space_group": "P-62m", "share_of_atoms": 0.508, "formation_energy_eV_per_atom": -0.265, "structure_is_by_analogy": true}, {"formula": "La3Cr2C6", "space_group": "P6_3/m", "share_of_atoms": 0.349, "formation_energy_eV_per_atom": -0.283, "structure_is_by_analogy": true}, {"formula": "Cr", "share_of_atoms": 0.143}], "energy_above_that_mixture_meV_per_atom": 42}, "notes_on_the_results": {"notes": ["Through its 7 C, La shares faces with 3 La, edges with 5 La and 6 Cr, and corners with 6 La and 7 Cr. Through its 4 C, Cr shares edges with 6 La and 2 Cr, and corners with 7 La and 3 Cr (Cr–C–Cr 125 to 180°).", "The formation energy is relative to double hcp La, antiferromagnetic bcc Cr and graphite.", "Another structure of this formula, one built by analogy with a form of Sm₂Cr₂C₃, in space group C2/m too but with its atoms arranged differently, lies 21 meV per atom below the crystal. That structure has a formation energy of −0.213 eV per atom and 15.2 Å³ per atom, and is listed with 7 atoms in its primitive cell. On its own mesh of k-points, that structure's gap is zero in r²SCAN."]}, "run_times": {"relaxation_and_ground_state": ["The learned potential PET-OMat, first guess at the structure, which DFT may not use (7 atoms): 11 s on 4 vCPUs (AMD EPYC).", "r²SCAN single point, 3 runs (7 atoms): from 11 s (450 k-points, light settings) to 24 s (108 k-points, spin-polarised) on 4 vCPUs (Intel Xeon), summing to 48 s.", "r²SCAN single point, 28 runs (spin-polarised): from 8 s (7 atoms, 450 k-points, light settings) to 38 s (14 atoms, 576 k-points) on 16 vCPUs, summing to 7.9 min.", "r²SCAN relaxation, 12 runs: from 16 s (7 atoms, 432 k-points, 6 steps) to 60 s (7 atoms, 320 k-points, spin-polarised, 22 steps) on 16 vCPUs, summing to 6.2 min.", "r²SCAN single point with band energies (14 atoms, 576 k-points, bands at 327 k-points, spin-polarised): 44 s on 16 vCPUs (AMD EPYC).", "Together these used 4.0 vCPU-hours."]}}